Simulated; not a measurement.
{"material": "amorphous SiO₂/largely crystalline HfO₂ with an oxide layer of 75% Pm and 25% Pb", "family": "dipole layers between amorphous silica and largely crystalline hafnia", "design": {"dopant": "Pm", "codopant": "Pb", "share": 25}, "added_cations_1e14_per_cm2": {"Pb": 1.81, "Pm": 5.44}, "method": "Learned potentials made this structure. NEP89 quenched the two films, and PET-MAD relaxed them, and then, with every mass set to 25 u, melted the middle of the stack at 5000 K, held it at 3200 K for 4.5 ps, cooled it to 1400 K in 9 ps and then to 100 K, and relaxed it. r²SCAN in our DFT code at 500 eV (PAW, Γ point, dipole correction) then relaxed it for up to 12 steps, towards 0.12 eV/Å. Atoms tagged 0 stayed where the potentials put them, and those tagged 2 moved as one body. The undoped stacks' and crystalline oxides' values were calculated beforehand in our DFT code, with the same PAW files. A threshold shift is the vacuum step of a blank, which is the same stack with a layer of HfO₂, less this stack's. The learned potential is poor for open 4f shells, so it melted La in place of Pm, and only the DFT relaxation tells the two apart. There Pm is trivalent, with its 4f electrons held in the core, so their levels are left out of the gap.", "check_against_measurements": "This method missed its check: for six elements, differences between mean shifts were 0.32 V off, where 0.25 was allowed and predicting no change gives 0.44. That supports a large change's direction, and not its size. The other quantities are unchecked. No measured shift was compared for Pb. No measured shift was compared for Pm.", "limits": "There is no silicon channel, gate metal or fixed charge, and the layer was put at the interface by hand. The potentials have no explicit long-range electrostatics. PET-MAD's energies favour large dipoles more than r²SCAN's do, so it probably exaggerates differences between layers. The slab's free faces can set its gap. The melt's height is fixed by an assumed volume for each oxide, which the added thickness mostly repeats.", "note": "This is one small glass. Its step scatters from glass to glass by 0.6 to 1.2 V, depending on the layer, so only the mean of many is a prediction. A state's shares are as our DFT code divides it among the atoms, and another division would give other shares.", "caution": "Some of these results are doubtful; see the notes after them.", "zero_of_the_shifts": "The blank only adds HfO₂ to HfO₂, which should shift nothing, yet its vacuum step lies 0.26 ± 0.05 V from that of the stack with no layer, for an unknown cause. So the zero of these shifts is unsure by about that much, and those from the blank were mostly more negative than the measured ones.", "threshold_shift_of_all_cells_V": {"mean": -0.621, "standard_error": 0.069, "cells": 128, "mean_from_the_stack_with_no_layer": -0.356}, "r2SCAN": {"vacuum_step_hafnia_less_silica_eV": -0.6, "slab_gap_eV": 4.038, "highest_filled_state_shares": {"O": 0.96, "Si": 0.0, "Hf": 0.04, "Pm": 0.0, "Pb": 0.0}, "lowest_empty_state_shares": {"O": 0.37, "Si": 0.03, "Hf": 0.0, "Pm": 0.0, "Pb": 0.59}, "threshold_shift_V": -0.817, "largest_force_left_eV_per_angstrom": 0.102, "dopants": {"Pb": {"effective_coordination_number": 2.54, "oxygen_bond_angstrom": 2.269, "share_of_its_oxygens_on_Si": 0.6, "share_of_its_oxygens_on_Hf": 0.4}, "Pm": {"effective_coordination_number": 5.49, "oxygen_bond_angstrom": 2.376, "share_of_its_oxygens_on_Si": 0.35, "share_of_its_oxygens_on_Hf": 0.9}}, "Si_O_Si_bridges": 39, "oxygens_on_one_Si": 18, "O_O_bonds": 0}, "structure_from_the_learned_potentials": {"cell_angstrom": [10.5, 10.5, 30.0], "elements": "O O O O O O Si O O O O O Si Si O O Si O O Si O O Si Si O O O Si O Si Si O O O O O Si O O O Si O O Si Si Si O Si Si Si Si Si O O Si Si O O O O O Si O O Si O O O O O O O Hf O Hf Hf O Hf Hf Hf O Hf O O O O O O O Hf Hf O Hf Hf O O O O Hf O O O Hf O O O O Hf O O O O O Hf O O O Hf Hf Hf O Hf O O O Hf Hf O O O O O O O O O O Hf Hf O O O Hf O Pm Pm O O O O Pm O O Pm O O O O Pb Pm O Pm Pb", "tags": "1101110100001111010000111111010101100110101000101111100111111001100000012111212122221221212121112122112121121112211121111222212211221222212111221111111111111111111", "positions_angstrom": [[3.096, 3.547, 13.036], [3.537, 0.215, 11.004], [5.738, 10.232, 6.56], [5.167, 5.072, 16.976], [0.751, 5.792, 18.121], [4.738, 2.606, 9.613], [6.43, 6.566, 7.788], [3.638, 7.427, 17.195], [1.25, 0.537, 7.673], [0.655, 1.933, 5.553], [3.642, 8.702, 6.998], [6.142, 5.999, 9.31], [8.976, 6.637, 15.534], [5.305, 7.1, 10.247], [10.01, 1.388, 9.352], [8.103, 2.56, 15.762], [0.728, 7.141, 8.189], [1.898, 1.678, 10.03], [9.621, 7.134, 5.643], [8.644, 1.46, 8.528], [10.139, 5.967, 7.947], [3.02, 0.403, 5.88], [4.131, 6.134, 16.266], [0.784, 1.18, 14.054], [4.664, 9.514, 14.073], [5.949, 0.878, 10.601], [1.738, 0.825, 12.753], [0.751, 6.864, 13.703], [0.461, 9.756, 5.448], [7.642, 8.568, 11.61], [0.999, 1.764, 8.71], [4.761, 6.53, 11.608], [2.16, 6.698, 7.537], [0.847, 7.377, 9.778], [6.492, 4.072, 14.644], [4.944, 6.432, 7.074], [1.363, 0.512, 6.057], [7.638, 2.49, 9.364], [7.388, 1.819, 13.356], [7.773, 0.113, 8.302], [4.465, 0.986, 9.868], [8.379, 9.39, 6.131], [9.659, 6.841, 14.078], [7.14, 9.61, 7.188], [4.124, 10.233, 6.938], [3.674, 7.267, 7.709], [7.193, 7.823, 12.973], [10.28, 2.947, 6.538], [0.259, 8.292, 10.975], [8.21, 0.4, 13.417], [1.926, 0.48, 11.177], [6.277, 2.512, 10.294], [0.682, 3.546, 11.729], [0.056, 8.493, 7.594], [9.87, 8.713, 6.141], [7.806, 3.173, 14.223], [9.778, 0.689, 13.676], [0.891, 9.795, 10.799], [9.904, 7.44, 16.598], [1.269, 5.355, 13.555], [0.915, 2.79, 14.296], [9.252, 5.818, 6.59], [8.962, 2.128, 7.076], [6.412, 8.312, 10.555], [1.497, 3.807, 13.079], [9.746, 4.379, 5.947], [3.961, 7.389, 9.304], [6.796, 8.162, 7.852], [7.65, 5.815, 6.996], [4.055, 0.388, 8.431], [0.745, 3.134, 7.853], [9.123, 8.149, 10.988], [5.368, 6.576, 23.022], [6.479, 7.346, 19.184], [0.358, 0.175, 17.336], [6.222, 8.373, 14.641], [5.367, 2.692, 24.496], [7.108, 5.684, 20.093], [3.617, 3.988, 24.126], [4.236, 4.183, 20.758], [1.868, 2.692, 24.498], [7.119, 9.239, 24.123], [0.118, 0.209, 22.737], [7.117, 2.738, 22.541], [8.976, 10.47, 16.847], [5.37, 7.944, 24.493], [5.367, 10.384, 24.548], [2.656, 9.366, 20.166], [3.616, 2.737, 22.541], [0.23, 5.935, 20.058], [3.618, 9.238, 24.123], [2.723, 5.325, 16.191], [7.115, 3.988, 24.125], [10.464, 2.025, 20.134], [5.012, 1.361, 15.758], [8.874, 6.108, 20.895], [3.618, 0.21, 22.734], [1.046, 1.987, 17.895], [8.866, 6.574, 23.023], [0.121, 7.988, 22.537], [3.396, 5.283, 19.444], [0.316, 3.957, 19.892], [0.118, 9.236, 24.124], [1.762, 1.279, 20.937], [3.619, 5.46, 22.736], [1.308, 0.47, 15.416], [5.398, 1.174, 20.825], [1.867, 6.574, 23.021], [8.832, 5.063, 15.89], [10.174, 7.907, 19.51], [8.923, 2.465, 18.725], [8.868, 7.943, 24.494], [8.867, 10.385, 24.552], [7.137, 1.923, 19.723], [3.56, 2.729, 19.567], [8.733, 1.413, 20.954], [0.118, 2.736, 22.543], [1.45, 7.148, 16.817], [0.754, 9.054, 20.64], [3.565, 0.758, 20.083], [1.552, 9.055, 17.409], [5.369, 1.325, 23.023], [3.619, 7.987, 22.539], [1.867, 5.134, 24.548], [5.367, 5.134, 24.55], [7.005, 4.278, 16.747], [1.868, 1.324, 23.025], [8.869, 2.693, 24.498], [0.021, 10.494, 19.395], [6.149, 3.817, 20.129], [8.864, 5.134, 24.552], [7.116, 5.46, 22.736], [1.726, 6.935, 20.902], [7.121, 7.989, 22.538], [1.867, 7.942, 24.492], [7.12, 0.212, 22.735], [1.868, 10.383, 24.551], [6.909, 0.795, 16.597], [0.117, 3.988, 24.127], [6.317, 2.622, 17.7], [5.29, 6.045, 21.024], [4.856, 6.732, 14.937], [8.87, 1.325, 23.026], [0.115, 5.46, 22.738], [10.237, 3.799, 17.345], [8.052, 8.526, 18.043], [6.036, 9.372, 16.549], [0.874, 7.705, 12.339], [7.01, 0.29, 18.582], [7.935, 10.131, 12.027], [3.636, 9.799, 16.188], [1.594, 7.584, 14.875], [8.878, 3.954, 13.379], [4.019, 7.456, 19.683], [3.718, 0.59, 18.129], [7.445, 10.164, 14.634], [6.404, 3.564, 11.475], [7.914, 5.093, 18.337], [4.847, 1.127, 13.374], [3.74, 2.905, 17.34], [7.516, 7.258, 15.828], [4.95, 4.842, 12.939], [9.209, 4.36, 11.286]]}, "structure_after_r2SCAN": {"cell_angstrom": [10.5, 10.5, 30.0], "elements": "O O O O O O Si O O O O O Si Si O O Si O O Si O O Si Si O O O Si O Si Si O O O O O Si O O O Si O O Si Si Si O Si Si Si Si Si O O Si Si O O O O O Si O O Si O O O O O O O Hf O Hf Hf O Hf Hf Hf O Hf O O O O O O O Hf Hf O Hf Hf O O O O Hf O O O Hf O O O O Hf O O O O O Hf O O O Hf Hf Hf O Hf O O O Hf Hf O O O O O O O O O O Hf Hf O O O Hf O Pm Pm O O O O Pm O O Pm O O O O Pb Pm O Pm Pb", "tags": "1101110100001111010000111111010101100110101000101111100111111001100000012111212122221221212121112122112121121112211121111222212211221222212111221111111111111111111", "positions_angstrom": [[3.269, 3.481, 13.093], [3.569, 0.127, 10.954], [5.738, 10.232, 6.56], [5.248, 4.77, 16.898], [0.845, 5.54, 18.028], [4.76, 2.57, 9.642], [6.43, 6.566, 7.788], [3.827, 7.212, 17.184], [1.25, 0.537, 7.673], [0.655, 1.933, 5.553], [3.642, 8.702, 6.998], [6.142, 5.999, 9.31], [9.096, 6.41, 15.523], [5.289, 7.057, 10.267], [10.011, 1.4, 9.358], [8.181, 2.356, 15.691], [0.728, 7.141, 8.189], [1.92, 1.621, 10.006], [9.621, 7.134, 5.643], [8.644, 1.46, 8.528], [10.139, 5.967, 7.947], [3.02, 0.403, 5.88], [4.251, 5.9, 16.231], [0.902, 1.054, 14.022], [4.748, 9.281, 14.105], [5.991, 0.829, 10.589], [1.822, 0.73, 12.702], [0.831, 6.749, 13.666], [0.461, 9.756, 5.448], [7.692, 8.449, 11.579], [0.999, 1.764, 8.71], [4.774, 6.434, 11.613], [2.16, 6.698, 7.537], [0.896, 7.33, 9.77], [6.621, 3.927, 14.555], [4.944, 6.432, 7.074], [1.363, 0.512, 6.057], [7.644, 2.483, 9.37], [7.459, 1.645, 13.3], [7.773, 0.113, 8.302], [4.504, 0.946, 9.868], [8.379, 9.39, 6.131], [9.746, 6.664, 14.061], [7.14, 9.61, 7.188], [4.124, 10.233, 6.938], [3.674, 7.267, 7.709], [7.29, 7.664, 12.934], [10.28, 2.947, 6.538], [0.286, 8.225, 10.965], [8.311, 0.249, 13.395], [1.964, 0.402, 11.124], [6.297, 2.474, 10.321], [0.886, 3.409, 11.716], [0.056, 8.493, 7.594], [9.87, 8.713, 6.141], [7.907, 2.99, 14.15], [9.876, 0.577, 13.672], [0.895, 9.736, 10.774], [10.011, 7.227, 16.59], [1.361, 5.25, 13.477], [1.063, 2.661, 14.284], [9.252, 5.818, 6.59], [8.962, 2.128, 7.076], [6.412, 8.26, 10.575], [1.664, 3.694, 13.089], [9.746, 4.379, 5.947], [3.961, 7.389, 9.304], [6.796, 8.162, 7.852], [7.65, 5.815, 6.996], [4.055, 0.388, 8.431], [0.745, 3.134, 7.853], [9.158, 8.029, 10.926], [5.569, 6.293, 22.916], [6.632, 7.109, 19.075], [0.502, -0.028, 17.226], [6.326, 8.17, 14.618], [5.568, 2.409, 24.39], [7.28, 5.458, 19.993], [3.818, 3.705, 24.02], [4.418, 3.936, 20.654], [2.069, 2.409, 24.392], [7.32, 8.956, 24.017], [0.319, -0.074, 22.631], [7.318, 2.455, 22.435], [9.111, 10.23, 16.778], [5.571, 7.661, 24.387], [5.568, 10.101, 24.442], [2.902, 9.072, 20.012], [3.817, 2.454, 22.435], [0.407, 5.698, 19.966], [3.819, 8.955, 24.017], [2.807, 5.18, 16.127], [7.316, 3.705, 24.02], [10.647, 1.763, 20.038], [5.075, 1.134, 15.719], [9.052, 5.863, 20.792], [3.819, -0.073, 22.628], [1.177, 1.802, 17.749], [9.067, 6.291, 22.918], [0.322, 7.706, 22.431], [3.551, 5.045, 19.374], [0.438, 3.711, 19.788], [0.319, 8.953, 24.018], [1.955, 0.99, 20.832], [3.82, 5.178, 22.63], [1.476, 0.285, 15.33], [5.592, 0.872, 20.73], [2.068, 6.291, 22.915], [8.986, 4.83, 15.855], [10.347, 7.68, 19.417], [9.065, 2.204, 18.658], [9.069, 7.66, 24.388], [9.068, 10.102, 24.446], [7.318, 1.66, 19.663], [3.757, 2.469, 19.486], [8.931, 1.127, 20.859], [0.32, 2.453, 22.438], [1.574, 6.933, 16.763], [0.983, 8.799, 20.516], [3.755, 0.496, 19.983], [1.724, 8.861, 17.291], [5.57, 1.042, 22.917], [3.82, 7.704, 22.433], [2.068, 4.851, 24.443], [5.568, 4.851, 24.444], [7.115, 4.028, 16.683], [2.069, 1.041, 22.919], [9.07, 2.41, 24.392], [0.249, 10.256, 19.278], [6.342, 3.571, 20.054], [9.065, 4.851, 24.446], [7.317, 5.177, 22.63], [1.929, 6.688, 20.783], [7.322, 7.706, 22.432], [2.068, 7.659, 24.386], [7.321, -0.071, 22.629], [2.07, 10.1, 24.445], [7.043, 0.558, 16.558], [0.318, 3.705, 24.021], [6.426, 2.356, 17.642], [5.47, 5.801, 20.922], [4.994, 6.484, 14.897], [9.071, 1.042, 22.92], [0.316, 5.177, 22.632], [10.315, 3.601, 17.382], [8.163, 8.309, 17.915], [6.163, 9.144, 16.52], [0.898, 7.64, 12.327], [7.194, 0.016, 18.522], [8.032, 9.995, 12.001], [3.78, 9.546, 16.201], [1.68, 7.44, 14.843], [9.042, 3.711, 13.335], [4.209, 7.165, 19.609], [3.875, 0.369, 18.028], [7.55, 9.982, 14.597], [6.418, 3.496, 11.528], [8.068, 4.812, 18.255], [4.886, 0.919, 13.398], [3.921, 2.598, 17.275], [7.634, 7.042, 15.814], [5.073, 4.759, 12.94], [9.432, 4.23, 11.301]]}, "notes_on_the_results": {"known_limit": "Where our DFT code holds a lanthanide's 4f shell in the core, it uses pslibrary's PAW files with an added f projector. That projector was set by agreement with VASP, so a repeat in VASP isn't wholly independent. "}, "run_times": ["melt and quench of 2 cells with the learned potential PET-MAD, 64 runs (163 atoms): 2,333 to 4,987 s each on 4 vCPUs (AMD EPYC, Intel Xeon).", "r²SCAN relaxation in our DFT code, 128 runs (163 atoms): 156 to 1,598 s each on 16 vCPUs (AMD EPYC, Intel Xeon).", "HSE06 single point in our DFT code, 4 runs (163 atoms): 1,265 to 1,348 s each on 16 vCPUs (AMD EPYC, Intel Xeon)."]}